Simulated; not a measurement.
{"formula": "Na3OCl", "space_group": "Pm-3m", "property": "band gap under pressure", "method": {"name": "r²SCAN, from cells of slightly less and more volume with the shape and atoms relaxed, at 0 K", "program": "dft", "known_error": "In our tests of r²SCAN on nine mostly stiff crystals without moments, the gap's dE/d ln V was on average 1.0 eV from the measured one and its dE/dP 7 meV per GPa, though a soft crystal's error per GPa can be many times that."}, "notes": ["The remaining notes are on the crystal's structure and ground state.", "The gap in r²SCAN is typically 20 to 30% too narrow, by our tests."], "values": {"gap_slope_with_pressure_meV_per_GPa": 84.3, "gap_slope_with_log_volume_eV": -3.15, "least_direct_gap_slope_with_log_volume_eV": -3.15, "hydrostatic_bulk_modulus_GPa": 37.3}, "structure": {"cell": {"a": 4.466}, "sites": [["Na", "3c", 0, 0.5, 0.5], ["O", "1b", 0.5, 0.5, 0.5], ["Cl", "1a", 0, 0, 0]], "relaxed_in": "r²SCAN", "starting_structure": "a measured one from the Crystallography Open Database"}, "ground_state": {"method": "r²SCAN", "program": "dft", "energy_above_hull_meV_per_atom": 7, "band_gap_eV": 2.74, "magnetic_order": "none"}, "notes_on_the_results": {"notes": ["With 2% less and more volume (steps of 0.02 in ln V), and the shape and atoms relaxed, the pressure changes by +0.78 and −0.71 GPa, which is a bulk modulus of 37.3 GPa.", "The r²SCAN gap changes by +64 meV when squeezed and by −62 meV when stretched, so dE/d ln V is −3.15 eV and dE/dP is 84.3 meV per GPa.", "The gap stays direct, so the least direct gap has nearly the same slope."]}, "run_times": {"this_property": ["r²SCAN relaxation in a fixed cell, 3 runs (5 atoms, 500 k-points, 1 step): 6 to 7 s each on 4 vCPUs (AMD EPYC), summing to 19 s.", "r²SCAN single point with band energies, 3 runs (5 atoms, 5×5×5 k-mesh, bands at 19 k-points): 5 to 6 s each on 4 vCPUs (AMD EPYC), summing to 17 s.", "Together these used 2.4 vCPU-minutes."]}}